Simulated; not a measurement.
{"material": "amorphous SiO₂/largely crystalline HfO₂ with an oxide layer of 75% Zr and 25% Ce", "family": "dipole layers between amorphous silica and largely crystalline hafnia", "design": {"dopant": "Ce", "codopant": "Zr", "share": 75}, "added_cations_1e14_per_cm2": {"Ce": 1.81, "Zr": 5.44}, "method": "Learned potentials made this structure. NEP89 quenched the two films, and PET-MAD relaxed them, and then, with every mass set to 25 u, melted the middle of the stack at 5000 K, held it at 3200 K for 4.5 ps, cooled it to 1400 K in 9 ps and then to 100 K, and relaxed it. r²SCAN at 500 eV (PAW, Γ point, dipole correction) then relaxed it for up to 12 steps, towards 0.12 eV/Å. Atoms tagged 0 stayed where the potentials put them, and those tagged 2 moved as one body. The undoped stacks' and crystalline oxides' values were calculated beforehand in the DFT code, with the same PAW files. A threshold shift is the vacuum step of a blank, which is the same stack with a layer of HfO₂, less this stack's.", "check_against_measurements": "This method missed its check: for six elements, differences between mean shifts were 0.32 V off, where 0.25 was allowed and predicting no change gives 0.44. That supports a large change's direction, and not its size. The other quantities are unchecked. No measured shift was compared for Ce. No measured shift was compared for Zr.", "limits": "There is no silicon channel, gate metal or fixed charge, and the layer was put at the interface by hand. The potentials have no explicit long-range electrostatics. PET-MAD's energies favour large dipoles more than r²SCAN's do, so it probably exaggerates differences between layers. The slab's free faces can set its gap. The melt's height is fixed by an assumed volume for each oxide, which the added thickness mostly repeats.", "note": "This is one small glass. Its step scatters from glass to glass by 0.6 to 1.2 V, depending on the layer, so only the mean of many is a prediction. A state's shares are as the DFT code divides it among the atoms, and another division would give other shares.", "zero_of_the_shifts": "The blank only adds HfO₂ to HfO₂, which should shift nothing, yet its vacuum step lies 0.26 ± 0.05 V from that of the stack with no layer, for an unknown cause. So the zero of these shifts is unsure by about that much, and those from the blank were mostly more negative than the measured ones.", "threshold_shift_of_all_cells_V": {"mean": -0.289, "standard_error": 0.06, "cells": 124, "mean_from_the_stack_with_no_layer": -0.02}, "r2SCAN": {"vacuum_step_hafnia_less_silica_eV": -2.343, "slab_gap_eV": 1.343, "highest_filled_state_shares": {"O": 0.94, "Si": 0.02, "Hf": 0.02, "Zr": 0.01, "Ce": 0.0}, "lowest_empty_state_shares": {"O": 0.04, "Si": 0.0, "Hf": 0.0, "Zr": 0.0, "Ce": 0.96}, "threshold_shift_V": 0.521, "largest_force_left_eV_per_angstrom": 0.108, "dopants": {"Ce": {"effective_coordination_number": 4.6, "oxygen_bond_angstrom": 2.231, "share_of_its_oxygens_on_Si": 0.38, "share_of_its_oxygens_on_Hf": 0.25}, "Zr": {"effective_coordination_number": 5.64, "oxygen_bond_angstrom": 2.093, "share_of_its_oxygens_on_Si": 0.28, "share_of_its_oxygens_on_Hf": 0.66}}, "Si_O_Si_bridges": 42, "oxygens_on_one_Si": 12, "O_O_bonds": 0}, "structure_from_the_learned_potentials": {"cell_angstrom": [10.5, 10.5, 29.0], "elements": "O O Si O O O O O O Si Si Si Si O O Si O Si O O O Si Si O O Si O O Si O O O O Si O Si Si O O Si O O O O O O O O Si O O O Si O O O O Si Si Si Si O Si Si O O O O O Si O O Hf O O Hf O Hf Hf O O O Hf Hf O O Hf O Hf O Hf O O O Hf O Hf O O O O O Hf O O O O O O O O O O O O O O O O Hf O O Hf Hf O O O Hf O O Hf Hf O O O Hf O O Hf Hf O Hf Hf Hf Zr O O Zr Zr O O O O O O O O O O O Zr Ce Zr O O Ce Zr O", "tags": "110010010100100011101110111010101001111001101001011001010110000100111010212121212121211122222212111112212222111211112111111211222211222212212122111111111111111111111111", "positions_angstrom": [[6.652, 4.962, 15.436], [4.392, 8.553, 9.831], [0.344, 5.976, 6.154], [9.718, 9.804, 5.342], [2.898, 2.22, 8.763], [4.152, 6.838, 7.841], [7.251, 0.693, 5.227], [8.622, 4.366, 11.461], [0.529, 8.757, 7.461], [2.962, 7.306, 15.065], [0.458, 9.596, 8.833], [3.5, 6.407, 6.414], [4.766, 4.956, 11.462], [6.832, 5.11, 6.704], [0.654, 3.058, 7.885], [5.507, 4.121, 6.572], [6.908, 10.322, 9.706], [9.309, 8.38, 11.04], [7.866, 5.499, 9.085], [6.113, 8.684, 7.846], [7.926, 0.107, 14.142], [4.347, 2.799, 9.26], [7.834, 5.554, 10.695], [4.323, 5.068, 5.957], [0.234, 8.244, 11.824], [1.595, 9.079, 11.575], [4.568, 4.563, 13.027], [5.189, 3.599, 8.08], [1.296, 2.066, 8.989], [5.562, 2.706, 5.7], [6.312, 5.342, 11.165], [8.28, 10.356, 7.43], [6.0, 0.455, 12.241], [6.818, 10.139, 8.113], [4.544, 0.043, 5.31], [0.588, 2.826, 12.134], [1.487, 0.605, 13.918], [1.432, 5.459, 18.091], [9.628, 8.996, 9.563], [5.759, 1.071, 5.864], [3.595, 9.379, 7.461], [3.915, 6.242, 11.026], [5.058, 1.527, 9.94], [9.48, 6.137, 7.084], [2.446, 3.362, 15.869], [8.721, 3.647, 7.434], [3.735, 7.748, 5.452], [1.63, 9.404, 9.969], [0.486, 8.895, 5.827], [1.032, 2.493, 10.581], [8.565, 6.94, 11.049], [1.92, 6.02, 6.632], [4.563, 8.34, 8.265], [7.451, 2.141, 10.787], [1.916, 9.595, 5.382], [4.167, 3.811, 10.501], [0.292, 7.362, 5.258], [4.24, 7.795, 11.25], [6.344, 0.956, 10.726], [8.717, 0.44, 5.958], [3.476, 9.358, 5.832], [0.119, 4.393, 5.675], [10.071, 3.192, 6.669], [8.18, 2.896, 12.012], [9.642, 1.796, 5.957], [0.574, 0.648, 8.457], [2.925, 8.312, 12.005], [1.688, 10.428, 12.473], [7.235, 2.851, 13.32], [8.234, 5.179, 7.571], [5.545, 8.046, 12.118], [5.866, 0.78, 7.46], [6.623, 5.923, 22.247], [1.433, 2.168, 13.439], [4.874, 7.037, 21.956], [5.175, 8.723, 16.309], [6.622, 4.55, 23.719], [4.696, 4.103, 19.57], [1.376, 3.26, 23.347], [8.758, 7.945, 18.889], [3.125, 4.551, 23.718], [0.177, 10.458, 14.625], [8.375, 8.51, 23.343], [4.85, 9.529, 19.63], [1.377, 9.765, 21.76], [1.456, 2.623, 18.173], [6.848, 7.033, 18.708], [0.647, 4.324, 12.793], [3.123, 5.923, 22.244], [3.124, 9.8, 23.719], [10.124, 0.677, 22.243], [10.124, 4.553, 23.72], [3.125, 2.11, 23.773], [6.625, 7.36, 23.772], [10.166, 6.564, 18.135], [1.376, 4.514, 21.763], [8.292, 9.7, 19.679], [6.626, 8.51, 20.051], [9.748, 9.002, 16.438], [8.218, 5.586, 18.035], [6.598, 5.634, 20.113], [8.373, 4.515, 21.764], [8.375, 3.259, 23.346], [2.512, 5.762, 15.048], [10.124, 2.112, 23.771], [3.124, 7.359, 23.769], [4.874, 1.788, 21.956], [10.124, 7.362, 23.771], [7.829, 7.471, 14.042], [3.215, 0.34, 20.079], [6.906, 7.735, 16.697], [8.373, 9.764, 21.759], [9.958, 5.893, 16.086], [10.083, 5.677, 19.988], [6.486, 3.147, 19.665], [6.596, 0.484, 19.958], [8.374, 7.039, 21.955], [3.105, 3.136, 20.085], [10.108, 3.127, 19.889], [10.096, 1.761, 18.336], [3.087, 5.668, 20.149], [8.346, 2.789, 18.179], [1.622, 9.706, 19.607], [6.624, 0.674, 22.246], [4.448, 5.314, 17.934], [4.666, 2.511, 17.929], [10.124, 9.803, 23.712], [1.376, 8.51, 23.343], [4.874, 9.761, 21.762], [1.376, 1.791, 21.956], [8.281, 4.214, 19.621], [1.441, 4.1, 19.677], [4.875, 4.512, 21.761], [6.625, 2.11, 23.772], [6.625, 9.801, 23.718], [4.875, 8.507, 23.345], [3.122, 8.36, 19.832], [8.374, 1.79, 21.955], [3.124, 0.674, 22.247], [8.908, 0.288, 15.81], [1.374, 7.04, 21.954], [6.555, 1.647, 18.133], [10.123, 5.925, 22.247], [4.875, 3.259, 23.345], [1.164, 9.305, 16.157], [4.574, 7.249, 14.895], [2.492, 0.46, 15.243], [3.07, 6.787, 18.47], [7.98, 6.369, 15.582], [8.427, 0.271, 17.995], [9.611, 2.192, 12.342], [1.041, 8.081, 18.348], [10.071, 1.84, 16.329], [8.349, 9.384, 11.807], [4.969, 7.831, 18.329], [1.681, 0.122, 17.756], [4.692, 2.343, 15.169], [7.085, 1.422, 16.164], [5.58, 9.832, 14.762], [10.202, 0.198, 19.959], [6.229, 1.376, 14.27], [0.832, 4.285, 14.933], [2.988, 1.801, 16.939], [1.799, 8.24, 14.512], [3.048, 8.074, 16.61], [4.625, 4.507, 15.133], [6.936, 9.021, 13.104], [5.147, 10.34, 17.723]]}, "structure_after_r2SCAN": {"cell_angstrom": [10.5, 10.5, 29.0], "elements": "O O Si O O O O O O Si Si Si Si O O Si O Si O O O Si Si O O Si O O Si O O O O Si O Si Si O O Si O O O O O O O O Si O O O Si O O O O Si Si Si Si O Si Si O O O O O Si O O Hf O O Hf O Hf Hf O O O Hf Hf O O Hf O Hf O Hf O O O Hf O Hf O O O O O Hf O O O O O O O O O O O O O O O O Hf O O Hf Hf O O O Hf O O Hf Hf O O O Hf O O Hf Hf O Hf Hf Hf Zr O O Zr Zr O O O O O O O O O O O Zr Ce Zr O O Ce Zr O", "tags": "110010010100100011101110111010101001111001101001011001010110000100111010212121212121211122222212111112212222111211112111111211222211222212212122111111111111111111111111", "positions_angstrom": [[6.548, 5.036, 15.363], [4.368, 8.575, 9.821], [0.344, 5.976, 6.154], [9.718, 9.804, 5.342], [2.9, 2.209, 8.753], [4.152, 6.838, 7.841], [7.251, 0.693, 5.227], [8.651, 4.421, 11.352], [0.529, 8.757, 7.461], [2.783, 7.388, 14.827], [0.458, 9.596, 8.833], [3.5, 6.407, 6.414], [4.745, 4.975, 11.444], [6.832, 5.11, 6.704], [0.654, 3.058, 7.885], [5.507, 4.121, 6.572], [6.92, 10.316, 9.702], [9.335, 8.395, 11.02], [7.827, 5.553, 9.059], [6.113, 8.684, 7.846], [7.901, 0.265, 13.99], [4.33, 2.826, 9.24], [7.802, 5.613, 10.657], [4.323, 5.068, 5.957], [0.274, 8.178, 11.76], [1.606, 9.062, 11.52], [4.536, 4.565, 13.006], [5.189, 3.599, 8.08], [1.298, 2.064, 8.96], [5.562, 2.706, 5.7], [6.296, 5.348, 11.16], [8.28, 10.356, 7.43], [6.011, 0.532, 12.145], [6.818, 10.139, 8.113], [4.544, 0.043, 5.31], [0.596, 2.928, 12.05], [1.56, 0.724, 13.734], [1.369, 5.765, 17.846], [9.628, 9.004, 9.546], [5.759, 1.071, 5.864], [3.595, 9.379, 7.461], [3.897, 6.282, 11.068], [5.08, 1.58, 9.908], [9.48, 6.137, 7.084], [2.47, 3.407, 15.667], [8.721, 3.647, 7.434], [3.735, 7.748, 5.452], [1.657, 9.349, 9.919], [0.486, 8.895, 5.827], [1.007, 2.563, 10.52], [8.494, 7.013, 11.025], [1.92, 6.02, 6.632], [4.563, 8.34, 8.265], [7.527, 2.159, 10.685], [1.916, 9.595, 5.382], [4.13, 3.846, 10.476], [0.292, 7.362, 5.258], [4.257, 7.836, 11.242], [6.382, 1.012, 10.642], [8.717, 0.44, 5.958], [3.476, 9.358, 5.832], [0.119, 4.393, 5.675], [10.071, 3.192, 6.669], [8.208, 2.96, 11.907], [9.642, 1.796, 5.957], [0.574, 0.648, 8.457], [2.966, 8.387, 12.032], [1.623, 10.471, 12.326], [7.21, 2.962, 13.173], [8.234, 5.179, 7.571], [5.608, 8.088, 12.032], [5.866, 0.78, 7.46], [6.576, 6.27, 21.933], [1.55, 2.276, 13.259], [4.827, 7.384, 21.642], [4.996, 8.861, 16.002], [6.575, 4.897, 23.405], [4.705, 4.437, 19.27], [1.328, 3.607, 23.033], [8.721, 8.301, 18.616], [3.078, 4.898, 23.404], [0.196, 10.772, 14.493], [8.327, 8.857, 23.029], [4.742, 9.881, 19.287], [1.33, 10.112, 21.446], [1.517, 2.901, 17.939], [6.805, 7.41, 18.437], [0.606, 4.414, 12.747], [3.076, 6.27, 21.931], [3.076, 10.147, 23.405], [10.077, 1.024, 21.929], [10.077, 4.9, 23.406], [3.077, 2.457, 23.46], [6.577, 7.707, 23.458], [10.113, 6.871, 17.853], [1.328, 4.861, 21.449], [8.254, 10.059, 19.368], [6.561, 8.914, 19.724], [9.631, 9.265, 16.176], [8.159, 5.949, 17.755], [6.529, 5.995, 19.807], [8.325, 4.862, 21.45], [8.327, 3.606, 23.033], [2.406, 5.832, 14.938], [10.077, 2.458, 23.457], [3.076, 7.706, 23.456], [4.827, 2.135, 21.643], [10.077, 7.71, 23.457], [7.809, 7.5, 13.871], [3.123, 0.683, 19.748], [6.76, 7.902, 16.405], [8.325, 10.111, 21.445], [9.907, 6.028, 15.888], [9.99, 6.033, 19.71], [6.529, 3.518, 19.428], [6.525, 0.837, 19.541], [8.326, 7.386, 21.642], [3.148, 3.447, 19.829], [10.108, 3.46, 19.59], [10.175, 2.115, 18.033], [3.073, 5.967, 19.86], [8.387, 3.203, 17.859], [1.539, 10.027, 19.32], [6.576, 1.021, 21.933], [4.356, 5.62, 17.609], [4.753, 2.888, 17.658], [10.076, 10.15, 23.399], [1.328, 8.857, 23.029], [4.826, 10.108, 21.448], [1.328, 2.138, 21.642], [8.295, 4.586, 19.338], [1.475, 4.374, 19.39], [4.828, 4.859, 21.447], [6.578, 2.457, 23.459], [6.578, 10.148, 23.404], [4.827, 8.854, 23.032], [3.048, 8.691, 19.551], [8.327, 2.138, 21.642], [3.076, 1.021, 21.933], [8.926, 0.616, 15.56], [1.326, 7.387, 21.641], [6.668, 2.107, 17.863], [10.076, 6.272, 21.933], [4.828, 3.606, 23.031], [1.064, 9.458, 15.942], [4.392, 7.417, 14.619], [2.565, 0.455, 15.016], [2.995, 7.096, 18.209], [7.894, 6.442, 15.434], [8.493, 0.661, 17.712], [9.631, 2.285, 12.332], [0.975, 8.388, 18.074], [10.062, 2.342, 15.996], [8.477, 9.479, 11.804], [4.9, 8.15, 18.069], [1.475, 0.43, 17.467], [4.596, 2.329, 15.068], [7.088, 1.699, 15.923], [5.594, 9.962, 14.55], [10.161, 0.553, 19.696], [6.162, 1.493, 14.079], [0.735, 4.292, 14.891], [3.176, 1.826, 16.714], [1.547, 8.274, 14.342], [2.914, 8.219, 16.347], [4.502, 4.599, 15.118], [6.978, 9.108, 12.99], [4.614, 10.617, 17.312]]}, "run_times": ["melt and quench of 2 cells with the learned potential PET-MAD, 64 runs (168 atoms): 2,177 to 7,781 s each on 4 vCPUs (AMD EPYC, Intel Xeon).", "r²SCAN relaxation, 128 runs (168 atoms): 385 to 3,536 s each on 16 vCPUs (AMD EPYC, Intel Xeon).", "HSE06 single point, 4 runs (168 atoms): 550 to 2,776 s each on 16 vCPUs (AMD EPYC, Intel Xeon)."]}